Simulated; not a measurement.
{"formula": "LiErW2O8", "space_group": "P2/c", "property": "Bader charges", "method": {"name": "r²SCAN, with Bader's analysis of the density", "program": "our DFT code", "known_error": "In our tests on ten compounds of lanthanides with 4f in the core, our DFT code's charge on the lanthanide was 0.03 to 0.08 e higher than VASP's, and no other element's differed by more."}, "notes": ["Sites are numbered by element in the order of the structure's list, and are given only where an element's atoms differ by 0.05 e or more.", "A Bader charge is not an oxidation state: in a salt it's usually smaller, and in an alloy it also counts how the atoms share the space.", "Our own script averages the atoms' charges, and gives any maximum of the density on a bond between two like atoms of a non-metal or metalloid to those atoms.", "The values leave out spin–orbit coupling.", "The remaining notes are on the crystal's structure and ground state.", "Er is calculated as trivalent, with its 4f electrons held in the core, so their moment and levels are left out. Its PAW file is pslibrary's, regenerated with an added f projector that was set by agreement with VASP.", "The gap in r²SCAN is usually too narrow, but the 4f levels that are left out, above all Pr's and Tb's, can really lie inside a wide gap, and make the real one narrower still.", "The ground state's values with spin–orbit coupling are our DFT code's without it, plus the changes that VASP finds in r²SCAN, since our DFT code can't add it with our PAW files that hold 4f electrons in the core."], "values": {"mean_charges_e": {"Li": 0.92, "Er": 2.3, "W": 3.1, "O": -1.18}, "charges_of_unlike_sites_e": {"O1": -1.26, "O2": -1.13, "O3": -1.12, "O4": -1.2}, "mean_basin_volumes_Å3": {"Li": 3.4, "Er": 12.6, "W": 9.0, "O": 13.7}}, "structure": {"cell": {"a": 4.97, "b": 5.845, "c": 10.838, "beta": 114.23}, "sites": [["Li", "2e", 0, 0.2657, 0.25], ["Er", "2f", 0.5, 0.6892, 0.25], ["W", "4g", 0.2657, 0.181, 0.0169], ["O", "4g", 0.1513, 0.1079, 0.5964], ["O", "4g", 0.2275, 0.3739, 0.1354], ["O", "4g", 0.2848, 0.3675, 0.89], ["O", "4g", 0.35, 0.089, 0.3869]], "relaxed_in": "r²SCAN", "starting_structure": "a calculated one from the Materials Project"}, "ground_state": {"method": "r²SCAN", "program": "our DFT code", "energy_above_hull_meV_per_atom": 0, "magnetic_order_without_4f_moments": "none"}, "run_times": {"this_property": ["Our DFT code, r²SCAN single point with Bader charges (24 atoms, 140 k-points): 17 s on 16 vCPUs (AMD EPYC)."]}}